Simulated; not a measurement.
{"formula": "BiNi2SbO6", "space_group": "R3", "property": "surface energy and band edges", "of": {"face": "(1 0 -1 7)", "terminations": ["O, with BiO (out of BiNiO) at 0.42 Å and SbO at 1.19 Å beneath it as cut", "O, with Ni (out of BiNiO) at 0.33 Å, O at 0.60 Å and Ni at 1.15 Å beneath it as cut"]}, "method": {"name": "r²SCAN+U (U = 2.4 eV on Ni) on a slab", "program": "dft"}, "notes": ["The cut isn't flat, but goes round some atoms.", "The cut breaks 11.1 Ni–O (2.08 to 2.18 Å), 9.5 Bi–O (2.26 to 2.49 Å) and 1.6 Sb–O (2.03 Å) bonds per nm², for the two new faces together.", "The slab's two sides differ, so its energy and stress are their means, and any pair of numbers is in the order of the terminations.", "With a U, the d or f electrons at a face may have several states, and no other was sought.", "The slab is bare and stoichiometric. A learned potential (PET-OMat) chose its cut.", "The values leave out spin–orbit coupling.", "The remaining notes are on the crystal's structure and ground state.", "In our tests on oxides of divalent Mn or Ni, the gap in r²SCAN with a U was mostly too narrow, by up to 1.8 eV.", "With spin–orbit coupling a gap in r²SCAN+U is usually too narrow, so it needn't be nearer the real one than the gap without.", "r²SCAN+U can choose the wrong magnetic order, or give one to a crystal that really has none."], "caution": "Some of these results are doubtful; see the notes after them.", "structure": {"cell": {"a": 5.339, "c": 14.487}, "sites": [["Bi", "3a", 0, 0, 0], ["Ni", "3a", 0, 0, 0.2098], ["Ni", "3a", 0, 0, 0.7193], ["Sb", "3a", 0, 0, 0.5174], ["O", "9b", 0.0038, 0.3419, 0.7891], ["O", "9b", 0.0771, 0.7138, 0.2779]], "relaxed_in": "r²SCAN+U (U = 2.4 eV on Ni)", "starting_structure": "a calculated one from the Alexandria database", "slab": {"atoms": 90, "thickness_A": 17.0, "surface_cell": {"a": 5.34, "b": 12.12, "gamma": 102.7}}}, "values": {"mean_surface_energy_J_per_m2": null, "ionisation_energy_eV": null, "electron_affinity_eV": null}, "ground_state": {"method": "r²SCAN+U", "program": "dft", "energy_above_hull_meV_per_atom": 63, "magnetic_order": "ferrimagnetic"}, "notes_on_the_results": {"notes": ["As cut, the slab has an electric field inside, from a polar cut or from charge that passes between its sides, and it wasn't relaxed. Another termination of this face needn't have one. Such a field tilts a slab's levels, and makes its energy depend on its thickness. So its figures are unreliable, and none is given as a value.", "The remaining notes are on the crystal's structure and ground state.", "Its opposed Ni moments are equal, as in an antiferromagnet, and it counts as ferrimagnetic only because no symmetry relates their sites."], "on_the_method": {"known_error": "None applies, since it gives no value."}}, "run_times": {"this_property": ["The learned potential PET-OMat, first guess at the structure, which DFT may not use (10 atoms): 10 s on 4 vCPUs (Intel Xeon).", "The learned potential PET-OMat, screening and relaxations of candidate slabs, 2 runs (at most 96 atoms): 1.7 min (1 face) and 5.8 min (13 faces) on 16 vCPUs (AMD EPYC).", "r²SCAN+U single point, 6 runs (spin-polarised): from 32 s (50 atoms, 16 k-points, cell with vacuum) to 18 min (90 atoms, 55 k-points, cell with vacuum) on 16 vCPUs (AMD EPYC), summing to 27 min.", "r²SCAN+U single point, 2 runs (10 atoms, spin-polarised): 17 s (80 k-points) and 18 s (104 k-points) on 4 vCPUs (AMD EPYC).", "r²SCAN+U single point with band energies (10 atoms, 4×4×4 k-mesh, bands at 1 k-point, spin-polarised): 9 s on 4 vCPUs (AMD EPYC).", "HSE06 single point with band energies (10 atoms, 4×4×4 k-mesh, bands at 2 k-points, spin-polarised): 43 s on 16 vCPUs (AMD EPYC).", "Together these used 9.6 vCPU-hours.", "These runs were for 2 cuts of its faces together."]}}